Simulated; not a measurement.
{"series": "The residual resistivity of W (bcc) with Mg on sites of W", "what_changes": "their number", "about": "These values are gathered from the members' own records, and the series may have further members that aren't given here. A pair of members is compared in the methods that have both. The methods disagree on it if two put it in opposite orders, each by more than any stated margin, and it's otherwise too close to tell if one is within that margin. Signs are counted likewise. A percentage is null where the mean size is within the margin. Agreement between methods doesn't show that they're right.", "quantities": [{"quantity": "the residual resistivity, in µΩ·cm", "methods_and_checks": ["The Kubo–Greenwood formula on plane-wave DFT in VASP, with our own extrapolation from an added scattering rate η to none, in three random supercells of about 200 sites, with their atoms at rest after relaxations by a learned potential and then PBEsol. The cells' scatter leaves a value unsure by several per cent or more, in all the methods alike, so close members' order is unsure. We didn't calculate whether a crystal would hold so much disorder. We compared about 680 of our results with about 3 defects for each 100 sites, in PBEsol, with the dilute limit by another method and program, which they needn't match exactly. In hosts with ample carriers, about 530 defects with no spin gave a median of 0.99 times that limit, with four fifths between 0.78 and 1.22 times, and all between 0.3 and 2.5. Another 70 weak scatterers, whose limit is under 5 µΩ·cm, gave 0.8 to 2.3 times, and 34 that were run with spin 0.2 to 1.9. In semimetals and other hosts with few carriers, 46 gave 0.1 to 3.3 times. That leaves out the cases that we call unresolved and ten whose guests lay in another place, and no larger amount was compared. The functionals share these errors, so their spread is no bound on them. This method narrowly passed its lab check on crystals. r²SCAN (or PBEsol, for three with moments) was off by a factor of 1.32 on average, where our limit for passing is 1.35, against the measured residual resistivities of 21 crystals with 2 to 26% of vacancies or solutes. It gave 0.6 to 1.3 times the measured value, but 3.5 times for one nitride whose perfect crystal is unstable. It put in the right order all ten pairs that differ only in amount, and whose measured values differ by over 20%. None had interstitials or exchanged atoms, and none was of NiAl, TiN, Ru, Mo, Rh or Ir."], "members": [{"member": "3.0 for each 100 of all its sites", "note": "In r²SCAN a higher range of η moves the value by over 20%. Spin–orbit coupling, which these values lack, raised the resistivity of a lone defect of their sort by 50% in our other runs.", "r²SCAN": 22.9, "PBEsol": 20.2, "LDA": 19.3}, {"member": "6.0 for each 100 of all its sites", "note": "Spin–orbit coupling, which these values lack, raised the resistivity of a lone defect of their sort by 50% in our other runs.", "r²SCAN": 46.5, "PBEsol": 42.7, "LDA": 41.9}, {"member": "12.0 for each 100 of all its sites", "note": "Spin–orbit coupling, which these values lack, raised the resistivity of a lone defect of their sort by 50% in our other runs.", "r²SCAN": 78.5, "PBEsol": 76.7, "LDA": 77.3}], "agreement": {"margin": 2.0, "all methods": {"on_each_member's_sign": {"agree": 3, "disagree": 0}, "on_each_pair's_order": {"agree": 3, "disagree": 0}}, "PBEsol against r²SCAN": {"on_each_member's_sign": {"agree": 3, "disagree": 0}, "on_each_pair's_order": {"agree": 3, "disagree": 0}, "mean_difference": -2.77, "mean_absolute_difference_as_percent_of_the_mean_size": 5.6, "mean_absolute_difference_in_changes_between_members_as_percent_of_their_mean_size": 3.6}, "LDA against r²SCAN": {"on_each_member's_sign": {"agree": 3, "disagree": 0}, "on_each_pair's_order": {"agree": 3, "disagree": 0}, "mean_difference": -3.13, "mean_absolute_difference_as_percent_of_the_mean_size": 6.4, "mean_absolute_difference_in_changes_between_members_as_percent_of_their_mean_size": 6.1}}}]}